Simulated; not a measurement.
{"formula": "Pt2RhSi", "space_group": "C2/m", "property": "electric field gradients and quadrupole couplings", "method": {"name": "r²SCAN", "program": "dft", "known_error": "These runs use's own PAW data, which differ from the ground state's."}, "notes": ["The gradients are for atoms at rest. Vzz is the tensor's principal value of largest size. A site's number counts its element's sites in the structure's order.", "Spin–orbit coupling is left out, which can move the gradients at and beside Pt. In our tests it moved some heavy elements' by next to nothing, and Bi's in Bi₂Se₃ by over half."], "caution": "Some of these results are doubtful; see the notes after them.", "structure": {"cell": {"a": 7.721, "b": 7.631, "c": 5.379, "beta": 133.79}, "sites": [["Pt", "4g", 0, 0.2343, 0], ["Pt", "4i", 0.2058, 0, 0.8654], ["Rh", "4h", 0, 0.3181, 0.5], ["Si", "4i", 0.2255, 0, 0.4443]], "relaxed_in": "r²SCAN", "starting_structure": "a calculated one, made by putting other elements into a structure from the Materials Project or the Crystallography Open Database and relaxing it with the learned potential PET-OMat"}, "values": {"sites": {"Pt1": {"Vzz_1e21_V_per_m2": -13.0, "asymmetry": 0.09, "Vzz_axis": "along a"}, "Pt2": {"Vzz_1e21_V_per_m2": -12.2, "asymmetry": 0.61, "Vzz_axis": "along b"}, "Rh": {"Vzz_1e21_V_per_m2": -3.02, "asymmetry": 0.04}, "Si": {"Vzz_1e21_V_per_m2": -2.77, "asymmetry": 0.42}}}, "ground_state": {"method": "r²SCAN", "program": "dft", "energy_above_hull_meV_per_atom": 93, "magnetic_order": "none"}, "notes_on_the_results": {"notes": ["By Löwdin's projections in the DFT code, Pt1's d orbitals hold 8.96 electrons, and dxy + dx²−y² − (dxz + dyz)/2 − dz² is −0.04, with z along the axis of Vzz; Pt2's d orbitals hold 8.96 electrons, and dxy + dx²−y² − (dxz + dyz)/2 − dz² is −0.08, with z along the axis of Vzz. These counts move charge from anions to cations, so they compare only between sites with like neighbours, and to about 0.03 electron. A positive imbalance makes Vzz more positive, but uneven p orbitals, which aren't counted, often outweigh it.", "The gradient at Pt1 and Pt2 is what is left of large parts that cancel.", "At Rh and Si, a coarser mesh of k-points may change the gradient by up to a quarter, or by 0.04 × 10²¹ V/m² where it is small.", "We haven't compared a gradient at Pt1 and Pt2 with measurement, so the known error doesn't cover it."]}, "run_times": {"this_property": ["r²SCAN single point with electric field gradients (8 atoms, 15×15×15 k-mesh): 38 s on 16 vCPUs (Intel Xeon).", "r²SCAN single point with electric field gradients on a coarser k-mesh as a check (8 atoms, 12×12×12 k-mesh): 2.8 min on 4 vCPUs (Intel Xeon).", "r²SCAN single point (8 atoms, 9×9×9 k-mesh): 12 s on 16 vCPUs (AMD EPYC).", "Together these used 24 vCPU-minutes."]}}